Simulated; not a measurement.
{"material": "amorphous Sb₃₁As₁₉Se₅₀", "family": "infrared chalcogenide glasses", "design": {"base": "Se", "second": "As", "second_percent": 19, "third": "Sb", "third_percent": 31, "fourth": null, "fourth_percent": 0}, "nominal_atomic_percent": {"As": 19.0, "Sb": 31.0, "Se": 50.0}, "method": "One cell of this glass, which learned potentials quenched from the melt and DFT then relaxed. One cell's values scatter about the glass's. The melts were cooled under a load, which was chosen to bring six trial glasses near their measured densities. So fast a quench leaves more disorder than a real glass has, and the composition may really crystallise or unmix. VASP then calculated the cells in r²SCAN+rVV10 at one k-point, without spin. A cell counts as relaxed if no force is over 0.15 eV/Å. A learned potential proposes how the ions follow a strain or a field, and directions in which it slides are pinned. That can leave one cell's modulus a fifth too high. The moduli are Voigt's averages, an upper bound. Neighbours are counted within 0.4 Å of the sum of their covalent radii but not across four-membered rings, and their means are over the atoms. The mean bond length averages each kind of bond's median. The formation energy is from the elements' crystals and molecules, whose runs had their own cutoff and k-meshes, with no correction. The electrons' responses are plain r²SCAN's. The spectrum is of independent electrons on a finer mesh, with the empty bands raised by HSE06's shift. Tauc's line is fitted where α is 100,000 to 400,000 per cm. The index is at 1550 nm, from that spectrum alone. The index leaves out the defects' absorption, below the Tauc gap or under 0.25 eV in r²SCAN. A nearly gapless cell's index can be a fifth from the others'.", "check_against_measurements": {"summary": "Against measurements on chalcogenide films and glasses, this method's mean error, and its root-mean-square error in a change, were: density 3% low and 4% (32 cases, and 1 with no value); Young's modulus 14% low and 20% (32 cases); index 7% high and 11% (18 cases); dielectric constant κ 4% high and 24% (8 cases, and 2 with no value); Tauc gap 22% low and 29% (27 cases). Over amorphous materials of all sorts, they were 1% high and 2% for 50 bond lengths, and 1% high and 13% for 53 coordination numbers. Between like materials the Tauc gap did no better than predicting no change. There were too few cases to judge dielectric constant κ. No formation energy or thermal conductivity was compared.", "properties": {"density": {"bar": "met", "least_change_taken_as_resolved": "10%"}, "Young's modulus": {"bar": "missed, with an error in a change of 20%, against a bar of 13% and 44% for predicting no change", "least_change_taken_as_resolved": "22%"}, "refractive index": {"bar": "missed, with an error in a change of 11%, against a bar of 3.5% and 22% for predicting no change", "least_change_taken_as_resolved": "13%"}, "mean bond length": {"bar": "missed, with an error in a change of 2.7% among films, against a bar of 2% and 22% for predicting no change", "least_change_taken_as_resolved": "4%"}, "mean coordination number": {"bar": "missed, with an error in a change of 13% (15% among films), against a bar of 10% and 69% for predicting no change", "least_change_taken_as_resolved": "17%"}}, "failed": {"Tauc gap, between like materials": "an error in a change of 29%, against a bar of 9% and 24% for predicting no change"}}, "atoms_in_the_cell": {"As": 19, "Sb": 31, "Se": 50}, "density_g_per_cm3": 5.12, "youngs_modulus_gpa": 20.547, "mean_coordination": 2.6, "mean_bond_length_angstrom": 2.613, "formation_energy_ev_per_atom": -0.088, "static_dielectric_constant": 38.685, "refractive_index": 3.633, "tauc_gap_ev": 0.966, "bulk_modulus_gpa": 16.947, "shear_modulus_gpa": 7.915, "electronic_dielectric_constant": 12.128, "hse06_gap_between_levels_at_gamma_ev": 0.743, "failures": [], "structure_from_the_learned_potential": {"cubic_cell_side_angstrom": 14.3, "positions_angstrom": {"As": [[9.824, 8.499, 2.692], [6.324, 8.203, 2.193], [6.656, 8.034, 12.961], [7.479, 7.998, 7.267], [4.44, 3.57, 11.009], [12.474, 6.344, 12.208], [10.777, 9.68, 8.886], [4.965, 5.121, 13.925], [6.134, 2.084, 12.178], [1.379, 9.914, 12.334], [8.011, 11.451, 8.275], [6.9, 6.398, 0.525], [10.416, 12.1, 8.667], [8.437, 9.486, 9.754], [2.134, 7.014, 0.221], [12.232, 4.062, 12.982], [2.414, 0.918, 9.093], [5.077, 8.54, 7.425], [3.779, 10.292, 12.696]], "Sb": [[0.24, 4.025, 0.014], [1.7, 12.03, 4.059], [6.1, 0.018, 1.573], [4.649, 5.904, 7.988], [10.778, 0.127, 1.273], [0.983, 6.574, 7.419], [9.674, 1.183, 8.11], [5.822, 13.566, 12.349], [12.627, 10.755, 1.922], [5.168, 4.615, 3.97], [12.843, 0.836, 12.095], [3.147, 11.38, 8.838], [12.764, 2.575, 3.783], [5.761, 1.195, 4.711], [9.91, 12.787, 11.205], [11.813, 12.518, 5.706], [4.5, 11.706, 5.099], [1.881, 3.45, 5.525], [9.015, 12.879, 4.614], [13.044, 8.317, 14.168], [10.152, 7.273, 11.273], [12.329, 6.428, 5.258], [4.047, 10.838, 1.059], [1.027, 2.967, 10.343], [8.708, 4.625, 5.272], [10.115, 4.358, 0.274], [8.731, 2.393, 11.266], [11.076, 5.257, 9.289], [13.749, 10.608, 6.942], [0.693, 12.431, 13.092], [13.182, 0.44, 7.057]], "Se": [[5.958, 2.943, 0.078], [10.713, 5.228, 3.625], [6.882, 9.732, 0.363], [9.513, 0.841, 3.445], [3.144, 13.399, 10.601], [4.382, 2.276, 8.967], [6.282, 12.157, 3.214], [7.266, 6.861, 5.139], [9.308, 1.861, 14.276], [0.81, 9.734, 4.927], [9.973, 10.838, 2.105], [8.509, 10.678, 11.808], [10.536, 6.668, 7.151], [0.98, 1.771, 12.779], [8.353, 10.063, 6.307], [0.912, 12.699, 7.158], [7.886, 14.27, 6.557], [5.933, 5.322, 10.344], [4.239, 7.925, 12.625], [12.539, 11.972, 13.914], [12.929, 12.923, 3.385], [14.208, 6.694, 1.495], [11.234, 2.429, 6.522], [0.12, 4.095, 7.452], [13.482, 6.011, 10.029], [8.151, 3.188, 8.805], [0.303, 1.042, 4.939], [2.592, 6.416, 9.42], [5.174, 9.718, 9.517], [4.046, 14.112, 6.074], [5.809, 3.34, 6.186], [1.462, 5.648, 12.626], [1.224, 10.0, 9.918], [13.739, 13.064, 10.858], [7.799, 14.049, 10.361], [7.688, 13.139, 14.183], [11.677, 8.763, 4.237], [0.395, 4.328, 3.574], [8.715, 4.895, 12.416], [3.267, 5.153, 1.345], [10.605, 7.624, 0.511], [3.903, 2.443, 3.182], [11.928, 9.358, 10.916], [3.996, 13.847, 0.164], [7.536, 4.001, 2.979], [12.865, 2.191, 9.898], [3.967, 8.543, 2.401], [1.461, 10.989, 1.589], [12.989, 1.569, 1.356], [2.753, 6.138, 5.53]]}}, "structure_relaxed_by_dft": {"cubic_cell_side_angstrom": 14.369, "positions_angstrom": {"As": [[9.835, 8.589, 2.753], [6.348, 8.137, 2.127], [6.649, 7.962, 12.939], [7.53, 8.103, 7.277], [4.442, 3.491, 11.054], [12.733, 6.386, 12.224], [10.866, 9.745, 9.005], [4.856, 5.114, 13.991], [6.146, 2.057, 12.267], [1.375, 9.932, 12.339], [8.073, 11.489, 8.422], [6.87, 6.306, 0.444], [10.479, 12.176, 8.8], [8.525, 9.474, 9.853], [1.996, 7.017, 0.266], [12.271, 4.059, 12.858], [2.422, 0.896, 9.103], [5.102, 8.587, 7.466], [3.784, 10.291, 12.681]], "Sb": [[0.168, 3.985, 14.277], [1.713, 12.174, 4.044], [6.067, 0.072, 1.54], [4.682, 5.907, 8.01], [10.854, 0.075, 1.415], [0.996, 6.408, 7.456], [9.68, 1.228, 8.199], [5.804, 13.586, 12.423], [12.896, 10.753, 1.976], [5.23, 4.696, 3.986], [12.96, 0.82, 12.165], [3.173, 11.436, 8.86], [12.91, 2.667, 3.831], [5.864, 1.248, 4.721], [9.838, 12.872, 11.306], [11.874, 12.746, 5.739], [4.481, 11.832, 5.127], [2.009, 3.24, 5.547], [9.053, 13.04, 4.713], [12.876, 8.475, 0.079], [10.334, 7.285, 11.402], [12.368, 6.448, 5.289], [4.147, 10.894, 0.969], [0.999, 3.035, 10.285], [8.778, 4.737, 5.276], [10.239, 4.236, 0.218], [8.755, 2.396, 11.364], [11.113, 5.338, 9.277], [13.797, 10.759, 6.914], [0.726, 12.473, 13.165], [13.308, 0.575, 7.102]], "Se": [[5.937, 2.956, 0.089], [10.814, 5.225, 3.606], [6.98, 9.631, 0.3], [9.417, 0.891, 3.433], [3.133, 13.46, 10.627], [4.439, 2.167, 8.997], [6.24, 12.303, 3.241], [7.317, 6.986, 5.142], [9.392, 1.773, 14.303], [0.772, 9.864, 4.906], [10.2, 10.864, 2.147], [8.542, 10.709, 11.916], [10.553, 6.781, 7.14], [1.006, 1.783, 12.79], [8.33, 10.212, 6.347], [0.973, 12.783, 7.162], [7.874, 14.336, 6.675], [5.888, 5.284, 10.49], [4.222, 7.92, 12.66], [12.666, 12.002, 14.031], [12.85, 13.267, 3.451], [14.227, 6.721, 1.536], [11.203, 2.362, 6.479], [0.213, 3.883, 7.481], [13.541, 6.042, 9.906], [8.17, 3.243, 8.9], [0.37, 1.048, 4.936], [2.613, 6.343, 9.468], [5.19, 9.774, 9.558], [4.101, 14.258, 6.087], [5.912, 3.398, 6.199], [1.455, 5.645, 12.674], [1.215, 10.077, 9.923], [13.845, 13.102, 10.921], [7.737, 14.123, 10.378], [7.645, 13.165, 14.278], [11.783, 8.773, 4.207], [0.547, 4.364, 3.697], [8.746, 4.857, 12.495], [3.177, 5.135, 1.369], [10.521, 7.594, 0.594], [3.956, 2.512, 3.231], [12.002, 9.399, 11.06], [3.961, 13.982, 0.128], [7.615, 4.124, 2.971], [12.904, 2.202, 9.966], [3.994, 8.625, 2.319], [1.574, 11.058, 1.602], [12.924, 1.736, 1.381], [2.879, 6.086, 5.663]]}}, "run_times": ["melt and quench on a learned NEP in LAMMPS, and an anneal on PET-MAD-S 1.6, 6 runs (100 atoms): 1,174 to 1,238 s each on 4 vCPUs (AMD EPYC).", "r²SCAN+rVV10 relaxation in VASP, 6 runs (100 atoms): 496 to 971 s each on 16 vCPUs (AMD EPYC, Intel Xeon).", "r²SCAN response to a field in VASP, with no result: 7,805 s on 16 vCPUs (AMD EPYC).", "r²SCAN+rVV10 elastic constants in VASP, 6 runs (100 atoms): 803 to 1,660 s each on 16 vCPUs (AMD EPYC, Intel Xeon).", "HSE06 levels in VASP, 4 runs (100 atoms): 184 to 259 s each on 16 vCPUs (AMD EPYC, Intel Xeon).", "r²SCAN optical spectrum in VASP, 4 runs (100 atoms): 326 to 709 s each on 16 vCPUs (AMD EPYC, Intel Xeon).", "r²SCAN response to a field in VASP, 3 runs (100 atoms): 2,369 to 5,423 s each on 16 vCPUs (AMD EPYC).", "r²SCAN+rVV10 force constants in VASP, 2 runs (100 atoms): 529 to 583 s each on 16 vCPUs (AMD EPYC)."]}